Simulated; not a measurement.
{"defect": "Mg in place of Ga", "passivant": "H", "place": "0.6 Å into the GaN from interface 1, the Ga face, (0001), of GaN under Al₂O₃", "stack": "Al₂O₃ on GaN(0001)", "series": ["H beside Mg on the Ga site of GaN in a stack of Al₂O₃ on GaN(0001), by its depth at interface 1, the Ga face, (0001), of GaN under Al₂O₃"], "model": "The clean cell has 285 atoms and is 11.5 × 11.5 Å in the plane. It repeats 13 Å of GaN and 11 Å of amorphous Al₂O₃, with no vacuum. The cell is a periodic stack of 13 Å of GaN(0001), at its own r²SCAN lattice in the plane, and 11 Å of amorphous Al₂O₃, of about 3.2 g/cm³. The channel's two faces have 14 Ga–O, 12 N–Al, 3 N–H and 1 Ga–H bonds. The film has just enough oxygen to close every shell. The learned potentials NEP89 and PET-MAD melted the film and cooled it over about 110 ps, with restraints that kept the faces' chosen bonds, the layers and a small dipole, and hindered its crystallising. It was chosen from several such quenches for a clean gap and a weak field in the channel, in r²SCAN. r²SCAN made and undid 24 defects in it, to let it settle, and relaxed its atoms and its period. A real interface has many local structures, and this is only one model. The disorder of so small a cell leaves a built-in field of about 0.9 V/nm in the film, in HSE06, which shifts its levels with depth. The Al₂O₃ has partly ordered, following the crystal, with its O in five planes, so it is no true glass, though its band edges are taken as the glass's.", "method": "Plane-wave PAW DFT in our DFT code, with waves that fade out about a cutoff of 510 eV and end at 561, the one k-point (¼, ¼, ¼) and 0.01 eV of Gaussian smearing. The meta-GGA r²SCAN and the screened hybrid HSE06 each relaxed all the atoms, at a fixed lattice. The learned potential PET-MAD, which knows no charge, relaxed 54 starts of the bare defect and 84 with the passivant, and proposed their forms. Rough neutral single points, and then the relaxed states' orbitals, suggested which charges could be stable with the Fermi level between about -0.5 and 4.8 eV on HSE06's scale below. No charge past ±4 was tried, nor past ±2 in a cell that differs from the clean one only by an O atom or an added H. r²SCAN relaxed the likeliest forms, and any that were built by rule, with the charge +1, 0 or −1 when bare and 0 with the passivant. In each charge that the bare defect or the passivated one held, it also relaxed any new form among the lowest two that another learned potential found from those forms and 32 or more distortions. For the bare and the passivated defect that search had two rounds, whose starts and forms are counted together, repeats included. The second had more and other distortions, and handed up to twice as many forms to r²SCAN. HSE06 relaxed the lowest of them, and further starts. Each charge's lowest state was then solved again with a free spin and a search for lower electronic states. A charge counts only if it stays at the defect, and its periodic images are removed by this study's own solution of Komsa and Pasquarello's model for layered dielectrics. The single points are only of the charges that HSE06 holds. So small a cell can't show a shallow level. A layer's band edges are calculated apart, in the same functional on a k-mesh, and lined up by the potential at its inner atoms. They are the bulk material's, and lack a thin layer's confinement, though a monolayer's are those of the lone sheet. A crystal's have r²SCAN's shift from spin–orbit coupling, which nothing else has, and a glass's lie in the tails of its bands. No energy has vibrations or temperature.", "known_errors": "Against 10 measured activation energies of H₂'s reaction with dangling bonds and of the H's loss, with zero-point terms, HSE06 was 0.35 eV off on average (16% of their size). That missed our marks, but beat predicting no change between like cases. The others' mean misses were: HISS 0.36 eV (17%), r²SCAN 0.39 eV (18%). At the Si and Ge of a channel, its barriers counted from H₂ in the gas were on average 0.33 eV too low (21%), and its energies to free an H atom 0.48 eV too high (18%). Some of the measured barriers count from H₂ dissolved in the oxide, which could move that first error by 0.1 eV (6%) either way. Those are all in Si, SiGe, SiC or SiO₂, and no other material's, passivant's or step's energy was checked. r²SCAN's anharmonic X–H stretches were on average 2.6% from 12 measured ones, some of them on free surfaces. That failed our check, as it did no better between like cases than predicting no change. Against 10 measured levels of dangling bonds at Si and SiC under SiO₂, HSE06 was 0.58 eV off on average (28% of the gap). That failed our check, as it did no better between like cases than predicting no change. On Si its +1/0 levels were on average 0.31 eV too low (28%), and its 0/−1 levels 0.13 eV too high (12%). On SiC those of a C adatom over a second-layer C, which may not be the measured centre, were 2.01 eV too high (62%). On the hollow site, which was tried afterwards, its +1/0 level was 0.43 eV too low (13%), and its 0/−1 level 0.92 eV too high (28%). Against 46 measured levels of main-group defects in bulk crystals, placed in the middle of such stacks' channels, HSE06 gave a value for 43, and was 0.13 eV off on average (7% of the gap). That missed our marks, but beat predicting no change between like cases. Against 24 measured levels of transition metals placed likewise, HSE06 was 0.18 eV off on average (13% of the gap). That passed our check. Against 9 measured levels in insulators, which are less surely assigned, HSE06 gave a value for 7, and was 0.54 eV off on average (8% of the insulator's calculated gap), mostly too low. That missed our marks, but beat predicting no change between like cases. Against 36 measured valence offsets at insulators, HSE06 was 0.73 eV off on average (36% of their size), mostly too low. That missed our marks, but beat predicting no change between like cases. HSE06's isotropic hyperfine couplings were a median of 22% from 9 measured ones. That missed our marks, but beat predicting no change between like cases. This stack's HSE06 barrier for holes from GaN into amorphous Al₂O₃, at its (0001) face, is 0.65 eV (60%) under the median of 5 laboratories' measurements, which span 1.4 eV. This stack's HSE06 barrier for holes from GaN into amorphous Al₂O₃, at its (000-1) face, is 0.56 eV (28%) under one laboratory's measurement. This stack's HSE06 barrier for electrons from GaN into amorphous Al₂O₃, at its (0001) face, is 0.40 eV (18%) under one laboratory's measurement. A 4×4 k-mesh moved r²SCAN's formation energies of seven defects by up to 0.03 eV (about 1%) in a stack on Si that is 12 Å wide, and a Si vacancy's by 0.18 eV (about 5%) in one of 11 Å. The search for forms had one round unless the method says two, and it can miss a lower one, above all in a glass. After one round, a harder search put some charge over 0.1 eV lower in r²SCAN in 18 of 70 random defects, by 0.55 eV on average (19% of those formation energies) and up to 1.3. After two, a third round did so in 8 of 50 others, by 0.47 eV on average (23% of those formation energies) and up to 1.0. A state with fewer than two unpaired electrons had our DFT code's light search for lower electronic states, and its standard one lowered none of 180 such states. In 139 defects, VASP's r²SCAN levels on the same structures differed by 0.02 eV on average (0.8% of the first layer's HSE06 gap). In 73 cases drawn at random, a wider search from another seed found a passivated form over 0.1 eV lower in r²SCAN for 21, by up to 3.44 eV (74% of its binding energy). In 69 cases, VASP's r²SCAN binding energy on the same structures differed by 0.03 eV on average (0.5%).", "notes": ["The lone interstitial: In HSE06's charge +1 it brings the new bonds N14–Ga59 and N74–H286. In HSE06's charge −1 it brings the new bonds Ga46–H286, Ga48–H286 and Ga58–H286.", "Bare: In HSE06's charge +1 the stack's own anions have bonded to each other (N125–O151), which takes two holes. A level that makes such a bond may be the stack's own, and the search reaches it beside only some defects.", "With the passivant: No other charge was run, as no form had an orbital at the defect that could take one in that range. This cell can't show a shallow level.", "With the passivant: The defect may have further levels in its own layer's wider gap, since a charge whose orbital lies in the bands of GaN can't be kept on it here."], "conventions": "Edges, levels and orbitals count from each functional's own valence edge of GaN, where that layer comes nearest to the bare defect, though a lone interstitial inside that layer counts from the edge at its own place. A built-in field makes that edge vary with depth, which moves any energy that changes the charge. A binding energy is what it takes to remove the passivant, and a reaction energy is negative where passivation gives energy off. An energy at an edge or at mid-gap has the Fermi level there in GaN, and each defect in its lowest held charge. Atoms keep their numbers in the clean stack, added ones follow those, and z runs across the layers. Each near atom is at its periodic image nearest the defect, so a bond may cross the cell's edge. An IAO charge is an atom's charge in our DFT code's intrinsic atomic orbitals.", "band_edges_eV": {"HSE06": {"GaN": {"valence": 0.0, "conduction": 3.21}, "amorphous Al₂O₃": {"valence": -0.42, "conduction": 5.02}}, "HISS": {"GaN": {"valence": 0.0, "conduction": 4.06}, "amorphous Al₂O₃": {"valence": -0.66, "conduction": 5.85}}, "TASK": {"GaN": {"valence": 0.0, "conduction": 3.11}, "amorphous Al₂O₃": {"valence": -0.27, "conduction": 5.85}}, "r²SCAN": {"GaN": {"valence": 0.0, "conduction": 2.36}, "amorphous Al₂O₃": {"valence": -0.15, "conduction": 4.22}}, "G₀W₀ from HSE06, in the bulk crystal, on HSE06's scale, with no like correction to the defect's levels": {"known_error": "G₀W₀'s edges aren't shown to be better than the hybrids'. It has no vertex terms or vibrations, its gap of Si is 1.41 eV, or 26% over the 1.12 measured at room temperature, and a start from r²SCAN made seven crystals' gaps 6 to 15% narrower.", "GaN": {"valence": -0.8, "conduction": 3.11}}}, "binding_energy_eV": {"against a free H atom": {"with both in charge 0": {"HSE06": 4.38, "HISS": 4.59}, "at the valence edge": {"HSE06": 4.21, "HISS": 3.85, "r²SCAN": 4.04}, "at mid-gap": {"HSE06": 2.97, "HISS": 2.92, "r²SCAN": 2.86}, "at the conduction edge": {"HSE06": 1.36, "HISS": 0.89, "r²SCAN": 1.67}}, "against interstitial H, as found at one place 5.1 Å into the GaN": {"at the valence edge, where HSE06 gives that the charge +1": {"HSE06": 1.15, "r²SCAN": 1.51}, "at mid-gap, where HSE06 gives that the charge +1": {"HSE06": 1.51, "r²SCAN": 1.51}, "at the conduction edge, where HSE06 gives that the charge −1": {"HSE06": 0.82, "r²SCAN": 1.29}}}, "reaction_energy_at_mid-gap_eV": {"exchanging atoms with H₂ molecules": {"HSE06": -0.7, "HISS": -0.66, "r²SCAN": -0.52}}, "effect on the gap of GaN": {"bare, it has a deep level in the gap; with the passivant, it is neutral across the gap": ["HSE06", "HISS"], "bare, it has the charge −1 across the gap, as a fixed charge or an ionised acceptor; with the passivant, it is neutral across the gap": ["r²SCAN"]}, "lowest_held_charges_as_the_Fermi_level_rises_through_that_gap": {"bare": {"HSE06": ["+1", "0", "−1"], "HISS": ["+1", "−1"], "TASK": ["−1"], "r²SCAN": ["−1"]}, "passivated": {"HSE06": ["0"], "HISS": ["0"], "r²SCAN": ["0"]}}, "charge_transition_levels_eV": {"bare": {"+1/0": {"HSE06": 0.17, "HISS": 0.74, "TASK": -1.28}, "0/−1": {"HSE06": 0.19, "HISS": 0.36, "TASK": -0.02}}, "passivated": "No deep level was found."}, "agreement_of_the_functionals": {"spread_of_the_binding_energy_at_mid-gap": "0.11 eV, or 4% of HSE06's binding energy", "all_give_the_reaction_with_the_elements_one_sign": true, "all_give_one_effect_on_the_gap": false}, "bare_at_mid-gap_in_HSE06": [{"charge": "−1", "net_spin_moment_mu_B": 0, "atoms": [{"atom": "Mg286", "bonds_angstrom": {"O154": 2.017, "N124": 2.067, "N134": 2.076, "N125": 2.079}, "bond_angles_degrees": [103.1, 105.4, 105.7, 106.5, 107.3, 127.2], "iao_charge": 1.64}], "new_bonds_angstrom": {"N124–Mg286": 2.07, "N125–Mg286": 2.08, "N134–Mg286": 2.08, "O154–Mg286": 2.02}, "largest_move_of_a_host_atom_angstrom": {"within 5 Å": 0.17, "beyond": 0.1}, "included_correction_for_periodic_images_eV": 0.1}], "passivated_in_HSE06": [{"charge": "0", "net_spin_moment_mu_B": 0, "atoms": [{"atom": "Mg286", "bonds_angstrom": {"O154": 2.027, "N134": 2.064, "N124": 2.067, "N125": 2.077}, "bond_angles_degrees": [102.9, 105.5, 105.7, 106.0, 108.0, 126.9], "iao_charge": 1.64}, {"atom": "H287", "bonds_angstrom": {"O157": 0.969}, "iao_charge": 0.41}], "new_bonds_angstrom": {"N124–Mg286": 2.07, "N125–Mg286": 2.08, "N134–Mg286": 2.06, "O154–Mg286": 2.03, "O155–Al213": 2.1, "O157–H287": 0.97, "Al214–O238": 2.01}, "largest_move_of_a_host_atom_angstrom": {"within 5 Å": 0.38, "beyond": 0.28}, "included_correction_for_periodic_images_eV": -0.01, "near_atoms_angstrom": {"H287": [1.37, -0.18, 1.03], "Mg286": [-1.37, 0.18, -1.03], "O154": [-1.44, -0.28, 0.95], "N124": [0.03, -1.1, -1.85], "O157": [2.08, -0.66, 0.57], "Ga142": [1.77, -0.53, -1.41], "Al276": [-0.89, -1.78, 1.62], "N125": [-0.87, 2.01, -1.87], "O158": [0.89, 2.69, 0.7], "O206": [0.72, -1.88, 2.44], "Al275": [-2.57, 1.08, 1.68], "O151": [-1.91, 2.56, 0.68], "N134": [-3.18, -0.36, -1.87], "Al214": [2.35, -2.33, 1.75], "O278": [2.53, 1.21, 2.6], "Al200": [3.69, 0.2, 1.48], "Ga136": [-2.19, 3.17, -1.13], "O162": [3.63, 1.79, 0.52], "O177": [3.41, -1.29, 2.67]}}], "hydrogen's_vibrations_in_r²SCAN": {"charge": "0", "stretches_with_only_that_bond's_atoms_moving_per_cm": [{"bond": "O157–H287", "length_angstrom": 0.973, "with_H": {"harmonic": 3639, "anharmonic_fundamental": 3459}, "with_D": {"harmonic": 2649, "anharmonic_fundamental": 2553}}], "harmonic_modes_of_its_H_with_all_other_atoms_held_per_cm": [827, 940, 3534], "their_zero_point_energy_eV": {"H": 0.329, "D": 0.232}}, "higher_forms_with_the_passivant": {"charge 0": {"r²SCAN": [{"eV_higher": 0.07, "net_spin_moment_mu_B": 0, "new_bonds_angstrom": {"N124–Mg286": 2.06, "N125–Mg286": 2.07, "N134–Mg286": 2.08, "O154–Mg286": 2.02, "O165–H287": 0.97}}, {"eV_higher": 0.12, "net_spin_moment_mu_B": 0, "new_bonds_angstrom": {"N124–Mg286": 2.05, "N125–Mg286": 2.08, "N134–Mg286": 2.06, "O151–H287": 0.96, "O154–Mg286": 2.02}, "broken_bonds_angstrom": {"O151–Al275": 2.31}}, {"eV_higher": 0.21, "net_spin_moment_mu_B": 0, "new_bonds_angstrom": {"N124–Mg286": 2.06, "N125–Mg286": 2.08, "N134–Mg286": 2.06, "O154–Mg286": 2.01, "O155–Al228": 2.16, "O158–H287": 0.98, "Al178–O217": 2.24}}, {"eV_higher": 0.28, "net_spin_moment_mu_B": 0, "new_bonds_angstrom": {"N124–H287": 1.01, "N125–Mg286": 2.07, "N134–Mg286": 2.1, "O151–Mg286": 2.15, "O154–Mg286": 1.92, "Mg286–H287": 2.03}}, {"eV_higher": 0.41, "net_spin_moment_mu_B": 0, "new_bonds_angstrom": {"N124–Mg286": 2.1, "N125–H287": 1.03, "N134–Mg286": 2.02, "O154–Mg286": 1.9, "Mg286–H287": 1.89}}, {"eV_higher": 0.86, "net_spin_moment_mu_B": 0, "new_bonds_angstrom": {"N124–Mg286": 2.07, "N125–Mg286": 2.09, "N134–Mg286": 2.09, "O153–H287": 0.97, "O154–Mg286": 2.04, "O217–Al276": 2.01}}]}}, "run_times": ["r²SCAN relaxation in our DFT code, 30 runs (285 to 286 atoms): 75 to 786 s each on 16 vCPUs (AMD EPYC, AMD EPYC 9755, AMD EPYC 9R45, Intel Xeon, Intel Xeon 6975P-C).", "search of the defect's forms with the learned potential PET-MAD, 6 runs (285 to 286 atoms): 260 to 578 s each on 16 vCPUs (AMD EPYC, Intel Xeon).", "r²SCAN single point with a search for lower states in our DFT code, 4 runs (285 to 286 atoms): 141 to 457 s each on 16 vCPUs (AMD EPYC, AMD EPYC 9755, Intel Xeon).", "r²SCAN rough single points on the proposed forms in our DFT code, 18 runs (285 to 286 atoms): 42 to 440 s each on 16 vCPUs (AMD EPYC, AMD EPYC 9755, Intel Xeon, Intel Xeon 6975P-C, Intel Xeon Platinum 8488C).", "r²SCAN relaxation in our DFT code, 33 runs (285 to 286 atoms): 12 to 33 s each on one H100.", "relaxations with a learned potential, and not DFT, 12 runs (285 to 286 atoms): 7 to 17 s each on one shared H100.", "r²SCAN single point with a search for lower states in our DFT code, 3 runs (285 to 286 atoms): 13 to 18 s each on one H100.", "HSE06 relaxation in our DFT code, 4 runs (285 to 286 atoms): 310 to 690 s each on 16 vCPUs (AMD EPYC, Intel Xeon).", "HSE06 single point with a search for lower states in our DFT code, 4 runs (285 to 286 atoms): 611 to 1,440 s each on 32 vCPUs (AMD EPYC, Intel Xeon).", "HSE06 relaxation in our DFT code, 7 runs (285 to 286 atoms): 15 to 55 s each on one H100.", "HSE06 single point with a search for lower states in our DFT code, 4 runs (285 to 286 atoms): 41 to 50 s each on one H100.", "HISS single point with a search for lower states in our DFT code, 4 runs (285 to 286 atoms): 55 to 64 s each on one H100.", "HISS single point with a search for lower states in our DFT code (285 atoms): 607 s on 32 vCPUs (AMD EPYC).", "TASK single point with a search for lower states in our DFT code, 3 runs (285 atoms): 13 to 17 s each on one H100.", "TASK single point with a search for lower states in our DFT code (285 atoms): 132 s on 16 vCPUs (AMD EPYC).", "r²SCAN displacements of hydrogen in our DFT code (286 atoms): 719 s on 16 vCPUs (Intel Xeon 6975P-C).", "HSE06 relaxation in our DFT code (286 atoms): 382 s on 32 vCPUs (AMD EPYC)."]}